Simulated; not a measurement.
{"material": "amorphous Ta₅₁Te₄₉ oxide", "nominal_atomic_percent": {"O": 69.28, "Ta": 15.67, "Te": 15.05}, "how_its_cells_were_made": "The learned potential PET-MAD-S 1.6 cooled 6 melts of about 102 atoms (starting temperature 3800 to 4400 K) at 84 to 96 K/ps, with its pressure corrected to DFT's, to 45% of their starting temperature, and then to 300 K in a few ps. VASP, in r²SCAN+rVV10 without spin, then relaxed each glass's atoms and volume at 0 K. Springs kept the hot anions from pairing. So fast a quench leaves more disorder than a real glass has, and the composition may really crystallise or unmix.", "cell": "Number 2 of 6. One cell's values scatter about the glass's.", "atoms_in_the_cell": {"O": 70, "Ta": 16, "Te": 15}, "structure": {"method": "A learned potential's quench, last relaxed in r²SCAN+rVV10 by our DFT code.", "cubic_cell_side_angstrom": 11.342, "positions_angstrom": {"O": [[10.09, 7.66, 3.78], [10.38, 7.48, 1.09], [0.39, 3.52, 10.31], [4.9, 0.88, 0.42], [3.44, 10.05, 1.45], [11.34, 11.21, 0.54], [3.26, 1.83, 7.78], [2.43, 7.4, 7.32], [6.67, 11.31, 9.93], [1.82, 9.16, 5.48], [5.98, 6.32, 1.64], [7.17, 2.03, 11.29], [7.28, 1.59, 7.96], [3.27, 3.03, 10.04], [6.92, 8.4, 8.97], [10.08, 2.27, 1.0], [1.02, 5.43, 0.88], [11.03, 0.46, 7.42], [3.7, 6.46, 4.99], [6.31, 8.54, 3.73], [5.77, 10.73, 2.33], [1.75, 0.28, 2.93], [0.95, 5.15, 5.79], [2.71, 2.48, 4.23], [9.27, 5.49, 5.87], [8.75, 0.07, 11.19], [4.64, 9.9, 5.63], [0.84, 3.1, 2.35], [2.62, 7.22, 10.92], [10.67, 0.8, 3.21], [5.23, 1.35, 5.46], [11.07, 2.58, 5.04], [8.89, 10.94, 8.75], [0.64, 7.29, 9.1], [8.03, 3.59, 9.36], [7.72, 7.56, 5.54], [1.87, 0.61, 5.72], [3.79, 3.7, 6.27], [7.13, 5.98, 7.8], [7.74, 9.75, 6.86], [1.6, 9.86, 8.08], [3.36, 6.16, 2.07], [5.48, 3.4, 8.74], [5.3, 7.86, 6.63], [10.69, 5.05, 8.31], [1.37, 0.99, 9.61], [11.04, 7.21, 6.35], [5.62, 6.35, 10.3], [9.76, 4.93, 0.47], [4.37, 5.63, 8.06], [10.39, 9.88, 6.04], [9.45, 8.64, 10.28], [7.44, 3.93, 4.67], [7.46, 4.34, 2.07], [3.66, 8.65, 3.62], [10.19, 4.69, 3.81], [9.55, 9.89, 2.23], [1.95, 4.7, 8.27], [7.18, 10.89, 4.7], [9.43, 3.12, 7.01], [1.66, 9.67, 10.56], [8.55, 1.74, 4.67], [7.02, 9.58, 0.34], [2.43, 1.22, 0.56], [4.95, 4.47, 3.52], [1.23, 6.44, 3.52], [7.98, 6.68, 11.26], [7.9, 0.75, 2.17], [9.98, 1.93, 9.47], [4.14, 8.4, 9.05]], "Ta": [[0.91, 1.86, 3.72], [11.21, 3.79, 0.71], [6.66, 0.2, 0.63], [0.86, 10.54, 6.51], [3.52, 1.85, 5.86], [11.08, 6.16, 4.65], [7.85, 9.64, 9.95], [5.45, 7.06, 8.56], [8.1, 1.52, 9.75], [2.26, 8.3, 9.32], [3.63, 3.83, 8.21], [9.34, 3.49, 5.15], [6.48, 9.18, 5.55], [3.5, 8.33, 5.55], [0.91, 6.16, 7.5], [9.83, 0.48, 1.59]], "Te": [[4.99, 8.93, 2.26], [6.64, 5.26, 0.25], [7.07, 3.51, 7.74], [9.02, 8.15, 2.34], [9.82, 6.67, 10.75], [0.24, 10.87, 10.05], [8.66, 6.89, 7.02], [6.7, 5.31, 3.47], [1.81, 7.05, 1.34], [3.43, 0.5, 2.04], [11.06, 3.13, 8.42], [6.88, 1.21, 3.94], [3.29, 1.16, 10.15], [3.11, 5.18, 3.76], [9.15, 11.18, 6.81]]}}, "density": {"method": "The volume that VASP's r²SCAN+rVV10 gave after the learned potential's quench.", "known_error": "It was 4% from the measured density (root mean square) in 45 oxide glasses and dense films.", "g_per_cm3": 6.75}, "thermal_conductivity": {"method": "Calculated by the harmonic theory of Allen and Feldman, in r²SCAN+rVV10 without spin, by our plane-wave PAW DFT code. That relaxed the cell's atoms again at its volume, to 0.003 eV/Å, and found its force constants by perturbation theory, at 500 eV and Γ. They were interpolated to 4×4×4 wavevectors, with the long-ranged forces of the Born charges. A mode's diffusivity sums its couplings to the others by the heat flux, and we gave that sum's delta function a Gaussian's standard deviation of 1 meV, which is four spacings of the lower half of the modes. The modes have Bose–Einstein statistics, and the structure is frozen at every temperature. Anharmonicity, the long free paths of sound waves, any electrons' heat and a film's interfaces are left out.", "known_error": "It usually reads low, and it failed its check on films. For about 55 bulk oxide glasses at room temperature, it gave a median 0.8 of the measured value, and 0.65 to 1.1 for eight in ten. About a quarter of those were measured as diffusivities, which we multiplied by our own heat capacities. For 19 oxide and nitride films the median was 0.8 too, but that range was 0.5 to 1.6, and it predicted the changes between one laboratory's films no better than assuming none. In–Zn and In–Ga–Zn oxides read 0.45 to 0.75, and no oxide of Hf or Zr could be checked. Other temperatures are nearly unchecked, and the cold values can be much lower still, as Si₃N₄'s was at 100 K.", "at_300_k_w_per_m_k": 0.579, "along_x_y_and_z_at_300_k_w_per_m_k": [0.618, 0.536, 0.583], "by_temperature_w_per_m_k": {"100 K": 0.308, "150 K": 0.409, "200 K": 0.484, "250 K": 0.539, "300 K": 0.579, "400 K": 0.63, "500 K": 0.66, "600 K": 0.678}}, "dielectric_response": {"method": "Perturbation theory in r²SCAN+rVV10 by our DFT code, on a shifted 2×2×2 mesh, with the ions' part from the harmonic modes at Γ. One soft mode can dominate that part in a cell.", "known_error": "These weren't themselves checked against measurements. In 356 oxide cells both constants were a median 2% above those of a method in VASP, whose static constant erred by about 25% against measured oxides. That one was 1.6 to 1.8 times too high for five of nine films with much La or Zr, and only 0.4 to 0.6 of the four highest measured constants, those of Nb₂O₅, SrTa₂O₆, LaLuO₃ and a bismuth borate.", "electronic_dielectric_constant": 4.56, "static_dielectric_constant": 21.7, "mean_born_charges_e": {"O": -2.41, "Ta": 6.31, "Te": 4.53}}, "run_times": ["r²SCAN+rVV10 relaxation, perturbation theory with a field and Allen–Feldman sums in our DFT code (101 atoms): 771 s on 16 vCPUs (AMD EPYC)."]}